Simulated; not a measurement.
{"formula": "Cu2Ge2AsP3", "space_group": "C2", "property": "phonon spectrum", "method": {"name": "harmonic phonons by finite displacements in r²SCAN", "program": "The DFT code for the forces and phonopy 4.13 for the dynamical matrices, with our own scripts for the force constants, their interpolation and the sums", "known_error": "In our tests on crystals that r²SCAN makes metals without moments, the entropy at 298 K was typically 2% from the measured one and at worst 13% too low (13 crystals), the highest optical frequency at Γ, without any longitudinal shift, typically 4% and at worst 14% (14), and the zone's boundary wasn't tested. Those tests had phonopy's usual interpolation, and not this one, which hasn't been tested against measurement. It's least sure for the softest sound waves, which it can make too stiff or too soft, and so for the displacements, above all in layers, chains or molecules."}, "notes": ["The force constants are from frozen waves at 6 distinct wavevectors, on a superlattice that is at least 10 Å across.", "The electrons are smeared by 0.15 eV, which weakens any anomaly that comes from the Fermi surface.", "The sums over the modes are given whether or not the crystal survives to each temperature, and leave out anharmonicity, thermal expansion and the electrons' part.", "The k-points can move a metal's low modes far: in our tests a denser mesh raised one by half in one metal, and made a large imaginary one real in another.", "An instability that the Fermi surface causes between the calculated wavevectors could be missed, as could a weak one to a uniform strain.", "The Debye temperature is that of a Debye spectrum with the same mean frequency, and can lie far from the usual one, which rests on the sound waves.", "Wavevectors q are in the reciprocal axes of the conventional cell."], "values": {"has_imaginary_modes": false, "highest_frequency_cm-1": 359, "optical_frequencies_at_gamma_cm-1": [92, 102, 115, 123, 126, 132, 191, 204, 215, 227, 237, 238, 317, 321, 324, 329, 339, 350, 355, 356, 358], "frequencies_at_zone_boundary_cm-1": {"q = (1/2, 1/2, 0)": [50, 81, 81, 94, 99, 112, 127, 134, 147, 152, 188, 197, 224, 241, 242, 319, 320, 325, 329, 337, 342, 346, 353, 359], "q = (0, 0, 1/2)": [53, 76, 86, 96, 98, 108, 131, 131, 152, 157, 191, 192, 229, 235, 242, 310, 324, 324, 327, 337, 347, 350, 351, 353], "q = (1, 0, 1/2)": [54, 77, 88, 98, 104, 105, 127, 128, 147, 161, 181, 200, 222, 236, 243, 310, 321, 329, 332, 338, 338, 348, 354, 355], "q = (1/2, 1/2, 1/2)": [70, 71, 76, 79, 85, 87, 112, 120, 171, 175, 185, 193, 225, 234, 244, 314, 318, 327, 331, 336, 342, 345, 350, 351], "q = (1, 0, 0)": [71, 76, 80, 84, 96, 105, 110, 110, 143, 147, 199, 215, 221, 240, 240, 315, 317, 323, 331, 339, 340, 341, 350, 350]}, "dispersion_cm-1": {"(ζ, 0, 0)": {"ζ = 0": [0, 0, 0, 92, 102, 115, 123, 126, 132, 191, 204, 215, 227, 237, 238, 317, 321, 324, 329, 339, 350, 355, 356, 358], "ζ = 1/4*": [20, 23, 39, 92, 101, 113, 120, 124, 129, 192, 206, 209, 226, 236, 240, 317, 322, 323, 328, 339, 350, 354, 355, 356], "ζ = 1/2*": [40, 45, 76, 90, 99, 109, 114, 118, 122, 190, 198, 210, 224, 237, 240, 316, 320, 324, 327, 337, 348, 351, 352, 353], "ζ = 3/4*": [58, 65, 85, 92, 99, 107, 111, 113, 117, 171, 198, 213, 222, 239, 240, 315, 318, 324, 329, 337, 344, 345, 350, 351], "ζ = 1": [71, 76, 80, 84, 96, 105, 110, 110, 143, 147, 199, 215, 221, 240, 240, 315, 317, 323, 331, 339, 340, 341, 350, 350]}, "(0, ζ, 0)": {"ζ = 0": [0, 0, 0, 92, 102, 115, 123, 126, 132, 191, 204, 215, 227, 237, 238, 317, 321, 324, 329, 339, 350, 355, 356, 358], "ζ = 1/4*": [38, 47, 68, 94, 101, 108, 120, 128, 134, 184, 195, 210, 226, 238, 239, 317, 323, 323, 329, 338, 348, 353, 355, 357], "ζ = 1/2*": [70, 74, 79, 83, 110, 111, 125, 126, 144, 171, 173, 203, 223, 241, 242, 317, 321, 327, 328, 335, 345, 347, 354, 355], "ζ = 3/4*": [66, 75, 86, 93, 96, 103, 116, 118, 151, 155, 184, 209, 221, 241, 242, 317, 318, 326, 329, 337, 342, 344, 350, 352], "ζ = 1": [71, 76, 80, 84, 96, 105, 110, 110, 143, 147, 199, 215, 221, 240, 240, 315, 317, 323, 331, 339, 340, 341, 350, 350]}, "(0, 0, ζ)": {"ζ = 0": [0, 0, 0, 92, 102, 115, 123, 126, 132, 191, 204, 215, 227, 237, 238, 317, 321, 324, 329, 339, 350, 355, 356, 358], "ζ = 1/8*": [20, 25, 44, 92, 103, 111, 121, 126, 132, 189, 203, 212, 228, 236, 239, 316, 321, 325, 328, 339, 350, 354, 356, 357], "ζ = 1/4*": [36, 48, 83, 90, 103, 109, 117, 124, 133, 184, 197, 205, 228, 236, 241, 313, 322, 324, 328, 338, 349, 352, 354, 355], "ζ = 3/8*": [48, 67, 86, 94, 106, 110, 124, 129, 133, 174, 192, 197, 228, 236, 242, 311, 323, 325, 327, 337, 347, 350, 352, 354], "ζ = 1/2": [53, 76, 86, 96, 98, 108, 131, 131, 152, 157, 191, 192, 229, 235, 242, 310, 324, 324, 327, 337, 347, 350, 351, 353]}}, "density_of_states": {"bin_width_cm-1": 20, "percent_of_modes": [0, 1, 3, 6, 11, 9, 6, 2, 4, 7, 2, 8, 4, 0, 0, 5, 16, 16]}, "mean_frequency_cm-1": 216, "mean_frequency_by_element_cm-1": {"Cu": 163, "Ge": 179, "As": 170, "P": 290}, "debye_temperature_of_the_mean_frequency_K": 413, "widest_gap_cm-1": 65, "branch_groups": [{"branches": 15, "range_cm-1": [0, 244], "kinetic_energy_percent": {"Cu": 35, "Ge": 33, "As": 20, "P": 12}}, {"branches": 9, "range_cm-1": [309, 359], "kinetic_energy_percent": {"P": 79, "Ge": 12}}], "zero_point_energy_meV_per_atom": 40.1, "vibrational_free_energy_meV_per_atom": {"50 K": 40, "100 K": 37, "200 K": 21, "298 K": -5, "600 K": -124, "1000 K": -341}, "vibrational_entropy_J_per_K_mol_atoms": {"50 K": 2.9, "100 K": 9.1, "200 K": 20.6, "298 K": 29.1, "600 K": 45.6, "1000 K": 58.1}, "isochoric_heat_capacity_J_per_K_mol_atoms": {"50 K": 5.7, "100 K": 12.7, "200 K": 20.0, "298 K": 22.4, "600 K": 24.3, "1000 K": 24.7}, "isochoric_specific_heat_at_298_K_J_per_g_K": 0.408, "mean_on_site_force_constant_N_per_m": {"Cu": 124, "Ge": 176, "As": 152, "P": 169}, "rms_displacement_along_one_axis_at_298_K_Å": {"Cu": 0.099, "Ge": 0.094, "As": 0.094, "P": 0.094}, "rms_displacement_along_one_axis_at_0_K_Å": {"Cu": 0.046, "Ge": 0.042, "As": 0.042, "P": 0.05}, "rms_displacement_by_axis_at_298_K_Å": {"Cu": {"a": 0.098, "b": 0.102, "c": 0.095}, "Ge": {"a": 0.095, "b": 0.093, "c": 0.093}, "As": {"a": 0.091, "b": 0.096, "c": 0.092}, "P": {"a": 0.095, "b": 0.094, "c": 0.094}}}, "structure": {"cell": {"a": 11.903, "b": 5.291, "c": 5.463, "beta": 116.83}, "sites": [["Cu", "4c", 0.1325, 0, 0.8706], ["Ge", "4c", 0.1259, 0.4825, 0.3815], ["As", "2a", 0, 0.763, 0], ["P", "2b", 0, 0.2184, 0.5], ["P", "4c", 0.2497, 0.2359, 0.2406]], "relaxed_in": "r²SCAN", "starting_structure": "a calculated one from the Open Quantum Materials Database"}, "ground_state": {"method": "r²SCAN", "program": "dft", "energy_above_hull_meV_per_atom": 57, "magnetic_order": "none"}, "notes_on_the_results": {"notes": ["For the interpolation, each force constant is shared among its pair's periodic images, with weights that fall as the seventh power of their distance, and the shares are then adjusted to meet Born and Huang's conditions of rotational invariance and zero stress. That leaves the modes at the superlattice's own wavevectors as they were calculated.", "The zone's boundary is listed only where a wave doubles the cell. The softest mode there has 47% of its kinetic energy on Ge, 20% on As, 19% on P and 14% on Cu.", "The dispersion's lines are in the reciprocal axes of the conventional cell, and run from Γ up to the wave that doubles the primitive cell. A point with * is interpolated, which is least sure for the lowest branches, and can make a real mode imaginary, or an imaginary one real."]}, "run_times": {"this_property": ["r²SCAN single point, 114 runs: from 13 s (8 atoms, 600 k-points) to 84 s (16 atoms, 300 k-points) on 16 vCPUs, summing to 92 min.", "phonopy, phonon spectrum and thermal properties from given force constants (8 atoms): 2 s on 4 vCPUs (Intel Xeon).", "phonopy, phonon spectrum and thermal properties from given force constants (8 atoms): 2 s on 1 vCPU (Intel Xeon).", "phonopy, phonon density of states from given force constants (8 atoms): 1 s on 1 vCPU (Intel Xeon).", "phonopy, phonon dispersion from given force constants (8 atoms): 1 s on 1 vCPU (Intel Xeon).", "Together these used 25 vCPU-hours."]}}